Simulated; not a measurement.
{"series": "Ions by the loss of Br from NbBrₙ, in the gas", "what_changes": "the number of Br ligands, n", "about": "These values are gathered from the members' own records, and the series may have further members that aren't given here. A pair of members is compared in the methods that have both. The methods disagree on it if two put it in opposite orders, each by more than any stated margin, and it's otherwise too close to tell if one is within that margin. Signs are counted likewise. A percentage is null where the mean size is within the margin. Agreement between methods doesn't show that they're right.", "quantities": [{"quantity": "the threshold at 0 K of dissociative attachment, with the electron on what is lost, in eV", "methods_and_checks": ["A threshold is the least energy that an electron has to bring for the parts at rest, with no barrier or resonance calculated, and a negative one means that the step gives out energy. Single points in PySCF, in a triple-zeta basis with diffuse functions (quadruple zeta for CCSD(T)), on ωB97X-D3(BJ) structures, with a shared spin–orbit shift and, unless the value is vertical, zero-point energy. A member may never have been made. Each ion has the lowest form that any start reached. Other isomers weren't searched for, and may lie lower. Thresholds of attachment aren't checked against measurements."], "members": [{"member": "e⁻ + NbBr → Nb + Br⁻", "ωB97M-V": 0.6, "PBE0-D3(BJ)": 0.59, "r²SCAN-D4": 0.59, "B2GP-PLYP-D3(BJ)": 0.77, "CCSD(T)": 0.63}, {"member": "e⁻ + NbBr2 → NbBr + Br⁻", "ωB97M-V": 1.0, "PBE0-D3(BJ)": 1.03, "r²SCAN-D4": 1.01, "B2GP-PLYP-D3(BJ)": 1.22, "CCSD(T)": 1.18}, {"member": "e⁻ + NbBr3 → NbBr2 + Br⁻", "ωB97M-V": 0.36, "PBE0-D3(BJ)": 0.41, "r²SCAN-D4": 0.45, "B2GP-PLYP-D3(BJ)": 0.49, "CCSD(T)": 0.35}, {"member": "e⁻ + NbBr4 → NbBr3 + Br⁻", "ωB97M-V": 0.09, "PBE0-D3(BJ)": 0.26, "r²SCAN-D4": 0.32, "B2GP-PLYP-D3(BJ)": 0.43, "CCSD(T)": 0.21}, {"member": "e⁻ + NbBr5 → NbBr4 + Br⁻", "ωB97M-V": -1.35, "PBE0-D3(BJ)": -1.07, "r²SCAN-D4": -0.94, "B2GP-PLYP-D3(BJ)": -0.84, "CCSD(T)": -1.12}], "agreement": {"margin": 0.05, "all methods": {"on_each_member's_sign": {"agree": 5, "disagree": 0}, "on_each_pair's_order": {"agree": 10, "disagree": 0}}, "PBE0-D3(BJ) against ωB97M-V": {"on_each_member's_sign": {"agree": 5, "disagree": 0}, "on_each_pair's_order": {"agree": 10, "disagree": 0}, "mean_difference": 0.104, "mean_absolute_difference_as_percent_of_the_mean_size": 15.9, "mean_absolute_difference_in_changes_between_members_as_percent_of_their_mean_size": 13.8}, "r²SCAN-D4 against ωB97M-V": {"on_each_member's_sign": {"agree": 5, "disagree": 0}, "on_each_pair's_order": {"agree": 10, "disagree": 0}, "mean_difference": 0.146, "mean_absolute_difference_as_percent_of_the_mean_size": 22.1, "mean_absolute_difference_in_changes_between_members_as_percent_of_their_mean_size": 20.3}, "B2GP-PLYP-D3(BJ) against ωB97M-V": {"on_each_member's_sign": {"agree": 5, "disagree": 0}, "on_each_pair's_order": {"agree": 10, "disagree": 0}, "mean_difference": 0.274, "mean_absolute_difference_as_percent_of_the_mean_size": 40.3, "mean_absolute_difference_in_changes_between_members_as_percent_of_their_mean_size": 17.9}, "CCSD(T) against ωB97M-V": {"on_each_member's_sign": {"agree": 5, "disagree": 0}, "on_each_pair's_order": {"agree": 10, "disagree": 0}, "mean_difference": 0.11, "mean_absolute_difference_as_percent_of_the_mean_size": 16.8, "mean_absolute_difference_in_changes_between_members_as_percent_of_their_mean_size": 12.1}}}, {"quantity": "the threshold at 0 K of dissociative ionisation, in eV", "methods_and_checks": ["A threshold is the least energy that an electron has to bring for the parts at rest, with no barrier or resonance calculated, and a negative one means that the step gives out energy. Single points in PySCF, in a triple-zeta basis with diffuse functions (quadruple zeta for CCSD(T)), on ωB97X-D3(BJ) structures, with a shared spin–orbit shift and, unless the value is vertical, zero-point energy. A member may never have been made. Each ion has the lowest form that any start reached. Other isomers weren't searched for, and may lie lower. The check that follows covers only the members that are marked as within it. On 16 measured thresholds of dissociative ionisation (of halomethanes, three hydrides and three carbonyls), ωB97M-V is off by a mean of 0.25 eV (2.1%), which passes the limit of 3% that was set beforehand, as do its trends."], "members": [{"member": "e⁻ + NbBr → Nb⁺ + Br + 2 e⁻", "note": "The spin–orbit shift, which is only rough for a transition metal's ions, is 0.14 eV for this value. One determinant may give only part of the spin–orbit lowering of the free Nb⁺, so thresholds that produce it may be too high.", "ωB97M-V": 10.42, "PBE0-D3(BJ)": 10.73, "r²SCAN-D4": 10.99, "B2GP-PLYP-D3(BJ)": 10.67, "CCSD(T)": 10.65}, {"member": "e⁻ + NbBr2 → NbBr⁺ + Br + 2 e⁻", "ωB97M-V": 11.36, "PBE0-D3(BJ)": 11.47, "r²SCAN-D4": 11.56, "B2GP-PLYP-D3(BJ)": 11.49, "CCSD(T)": 11.52}, {"member": "e⁻ + NbBr3 → NbBr2⁺ + Br + 2 e⁻", "ωB97M-V": 11.51, "PBE0-D3(BJ)": 11.55, "r²SCAN-D4": 11.59, "B2GP-PLYP-D3(BJ)": 11.55, "CCSD(T)": 11.58}, {"member": "e⁻ + NbBr4 → NbBr3⁺ + Br + 2 e⁻", "ωB97M-V": 11.23, "PBE0-D3(BJ)": 11.27, "r²SCAN-D4": 11.25, "B2GP-PLYP-D3(BJ)": 11.25, "CCSD(T)": 11.19}, {"member": "e⁻ + NbBr5 → NbBr4⁺ + Br + 2 e⁻", "ωB97M-V": 9.56, "PBE0-D3(BJ)": 9.66, "r²SCAN-D4": 9.68, "B2GP-PLYP-D3(BJ)": 9.62, "CCSD(T)": 9.57}], "agreement": {"margin": 0.05, "all methods": {"on_each_member's_sign": {"agree": 5, "disagree": 0}, "on_each_pair's_order": {"agree": 9, "disagree": 0, "too_close_to_tell": 1}}, "PBE0-D3(BJ) against ωB97M-V": {"on_each_member's_sign": {"agree": 5, "disagree": 0}, "on_each_pair's_order": {"agree": 10, "disagree": 0}, "mean_difference": 0.12, "mean_absolute_difference_as_percent_of_the_mean_size": 1.1, "mean_absolute_difference_in_changes_between_members_as_percent_of_their_mean_size": 12.6}, "r²SCAN-D4 against ωB97M-V": {"on_each_member's_sign": {"agree": 5, "disagree": 0}, "on_each_pair's_order": {"agree": 9, "disagree": 0, "too_close_to_tell": 1}, "mean_difference": 0.198, "mean_absolute_difference_as_percent_of_the_mean_size": 1.8, "mean_absolute_difference_in_changes_between_members_as_percent_of_their_mean_size": 25.2}, "B2GP-PLYP-D3(BJ) against ωB97M-V": {"on_each_member's_sign": {"agree": 5, "disagree": 0}, "on_each_pair's_order": {"agree": 10, "disagree": 0}, "mean_difference": 0.1, "mean_absolute_difference_as_percent_of_the_mean_size": 0.9, "mean_absolute_difference_in_changes_between_members_as_percent_of_their_mean_size": 11.4}, "CCSD(T) against ωB97M-V": {"on_each_member's_sign": {"agree": 5, "disagree": 0}, "on_each_pair's_order": {"agree": 10, "disagree": 0}, "mean_difference": 0.086, "mean_absolute_difference_as_percent_of_the_mean_size": 0.9, "mean_absolute_difference_in_changes_between_members_as_percent_of_their_mean_size": 14.3}}}, {"quantity": "the threshold at 0 K of dissociative attachment, with the electron on what remains, in eV", "methods_and_checks": ["A threshold is the least energy that an electron has to bring for the parts at rest, with no barrier or resonance calculated, and a negative one means that the step gives out energy. Single points in PySCF, in a triple-zeta basis with diffuse functions (quadruple zeta for CCSD(T)), on ωB97X-D3(BJ) structures, with a shared spin–orbit shift and, unless the value is vertical, zero-point energy. A member may never have been made. Each ion has the lowest form that any start reached. Other isomers weren't searched for, and may lie lower. Thresholds of attachment aren't checked against measurements."], "members": [{"member": "e⁻ + NbBr → Nb⁻ + Br", "note": "The spin–orbit shift, which is only rough for a transition metal's ions, is 0.13 eV for this value. One determinant may give only part of the spin–orbit lowering of the free Nb⁻, so thresholds that produce it may be too high.", "ωB97M-V": 3.13, "PBE0-D3(BJ)": 3.37, "r²SCAN-D4": 3.45, "B2GP-PLYP-D3(BJ)": 3.33, "CCSD(T)": 3.04}, {"member": "e⁻ + NbBr2 → NbBr⁻ + Br", "note": "The quartet of NbBr⁻ lies too close to its sextet to be sure of its spin.", "ωB97M-V": 3.12, "PBE0-D3(BJ)": 3.08, "r²SCAN-D4": 3.09, "B2GP-PLYP-D3(BJ)": 3.4, "CCSD(T)": 3.26}, {"member": "e⁻ + NbBr3 → NbBr2⁻ + Br", "note": "The triplet of NbBr2⁻ lies too close to its quintet to be sure of its spin.", "ωB97M-V": 1.93, "PBE0-D3(BJ)": 1.99, "r²SCAN-D4": 2.12, "B2GP-PLYP-D3(BJ)": 2.16, "CCSD(T)": 2.0}, {"member": "e⁻ + NbBr4 → NbBr3⁻ + Br", "ωB97M-V": 0.94, "PBE0-D3(BJ)": 1.23, "r²SCAN-D4": 1.46, "B2GP-PLYP-D3(BJ)": 1.46, "CCSD(T)": 1.15}, {"member": "e⁻ + NbBr5 → NbBr4⁻ + Br", "note": "ωB97M-V is 0.41 eV from CCSD(T) for this value, so the main value is unsure. CCSD(T) is unsure, since its triples move it by 0.83 eV for this value.", "ωB97M-V": -1.04, "PBE0-D3(BJ)": -0.54, "r²SCAN-D4": -0.22, "B2GP-PLYP-D3(BJ)": -0.22, "CCSD(T)": -0.63}], "agreement": {"margin": 0.05, "all methods": {"on_each_member's_sign": {"agree": 5, "disagree": 0}, "on_each_pair's_order": {"agree": 9, "disagree": 1}}, "PBE0-D3(BJ) against ωB97M-V": {"on_each_member's_sign": {"agree": 5, "disagree": 0}, "on_each_pair's_order": {"agree": 9, "disagree": 0, "too_close_to_tell": 1}, "mean_difference": 0.21, "mean_absolute_difference_as_percent_of_the_mean_size": 11.1, "mean_absolute_difference_in_changes_between_members_as_percent_of_their_mean_size": 12.5}, "r²SCAN-D4 against ωB97M-V": {"on_each_member's_sign": {"agree": 5, "disagree": 0}, "on_each_pair's_order": {"agree": 9, "disagree": 0, "too_close_to_tell": 1}, "mean_difference": 0.364, "mean_absolute_difference_as_percent_of_the_mean_size": 18.5, "mean_absolute_difference_in_changes_between_members_as_percent_of_their_mean_size": 19.3}, "B2GP-PLYP-D3(BJ) against ωB97M-V": {"on_each_member's_sign": {"agree": 5, "disagree": 0}, "on_each_pair's_order": {"agree": 9, "disagree": 0, "too_close_to_tell": 1}, "mean_difference": 0.41, "mean_absolute_difference_as_percent_of_the_mean_size": 20.2, "mean_absolute_difference_in_changes_between_members_as_percent_of_their_mean_size": 14.5}, "CCSD(T) against ωB97M-V": {"on_each_member's_sign": {"agree": 5, "disagree": 0}, "on_each_pair's_order": {"agree": 9, "disagree": 0, "too_close_to_tell": 1}, "mean_difference": 0.148, "mean_absolute_difference_as_percent_of_the_mean_size": 9.1, "mean_absolute_difference_in_changes_between_members_as_percent_of_their_mean_size": 10.8}}}]}